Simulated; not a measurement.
{"formula": "K2SCl6", "space_group": "Fm-3m", "property": "electric field gradients and quadrupole couplings", "method": {"name": "r²SCAN+rVV10", "program": "dft", "known_error": "In our tests on 74 crystals, 83 quadrupole couplings of various elements lay typically 10% from the measured ones, and within 25% four times in five, though small ones can be far off."}, "notes": ["The gradients are for atoms at rest. Vzz is the tensor's principal value of largest size. A coupling is the size of eQVzz/h, for the isotope's tabulated quadrupole moment Q (Stone, IAEA, INDC(NDS)-0833, 2021).", "The remaining notes are on the crystal's structure and ground state.", "The gap of a halide in r²SCAN+rVV10 is typically 25 to 35% too narrow, by our tests."], "values": {"sites": {"K": {"Vzz_1e21_V_per_m2": 0.0}, "S": {"Vzz_1e21_V_per_m2": 0.0}, "Cl": {"Vzz_1e21_V_per_m2": 23.9, "asymmetry": 0.0, "Vzz_axis": "along ⟨100⟩ (towards a neighbouring S)", "isotope": "35Cl", "quadrupole_coupling_size_MHz": 47.2, "highest_NQR_line_MHz": 23.6}}}, "structure": {"cell": {"a": 9.617}, "sites": [["K", "8c", 0.25, 0.25, 0.25], ["S", "4a", 0, 0, 0], ["Cl", "24e", 0.2413, 0, 0]], "relaxed_in": "r²SCAN+rVV10", "starting_structure": "a calculated one, made by putting other elements into a structure from the Materials Project or the Crystallography Open Database and relaxing it with the learned potential PET-OMat"}, "ground_state": {"method": "r²SCAN+rVV10", "program": "dft", "energy_above_hull_meV_per_atom": 0, "magnetic_order": "none"}, "notes_on_the_results": {"notes": ["Among the atoms of Cl, Vzz lies along 3 different directions.", "By Löwdin's projections, Cl's p orbital along the axis of Vzz holds 1.50 electrons, and the two across it 1.95 each on average. These counts move charge from anions to cations, so they compare only between sites with like neighbours, and to about 0.03 electron. In our tests such counts followed large changes of a gradient, but not always those of about 10%.", "The remaining notes are on the crystal's structure and ground state.", "The crystal's relaxation began in space group C2/m with 9 atoms in the primitive cell, and ended within 0.03 Å of the higher symmetry of space group Fm-3m."]}, "run_times": {"this_property": ["r²SCAN+rVV10 single point with electric field gradients (9 atoms, 192 k-points): 25 s on 4 vCPUs (Intel Xeon).", "r²SCAN+rVV10 single point (9 atoms, 192 k-points): 34 s on 4 vCPUs (Intel Xeon).", "Together these used 3.9 vCPU-minutes."]}}